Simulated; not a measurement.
{"formula": "Sc12In3Al", "space_group": "P4/mmm", "property": "a calculation that gave no result", "of": {"calculation": "magnetocrystalline anisotropy", "settings": {"functional": "r2SCAN", "self-consistent": false}}, "method": {"name": "magnetocrystalline anisotropy, for the crystal as relaxed in r²SCAN", "program": "dft"}, "notes": ["The remaining notes are on the crystal's structure and ground state.", "r²SCAN can give a metal moments that are too large, or that the real one lacks, and can choose the wrong order."], "structure": {"cell": {"a": 4.505, "c": 18.014}, "sites": [["Sc", "1a", 0, 0, 0], ["Sc", "1b", 0, 0, 0.5], ["Sc", "2g", 0, 0, 0.2516], ["Sc", "4i", 0, 0.5, 0.126], ["Sc", "4i", 0, 0.5, 0.3785], ["In", "1c", 0.5, 0.5, 0], ["In", "2h", 0.5, 0.5, 0.2518], ["Al", "1d", 0.5, 0.5, 0.5]], "relaxed_in": "r²SCAN", "starting_structure": "a calculated one from the Alexandria database"}, "ground_state": {"method": "r²SCAN", "program": "dft", "energy_above_hull_meV_per_atom": 23, "magnetic_order": "ferromagnetic"}, "notes_on_the_results": {"notes": ["The anisotropy is not settled, since the spins' response to spin–orbit coupling could not be solved."]}, "run_times": {"this_calculation": ["r²SCAN single point with force-theorem magnetic anisotropy, stopped by an error (16 atoms, 98 k-points, spin-polarised): 44 s on 16 vCPUs (AMD EPYC)."]}}